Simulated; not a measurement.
{"formula": "YCu11Zn", "space_group": "C2/m", "property": "relaxed structure and formation energy", "method": {"name": "r²SCAN", "program": "dft", "known_error": "On alloys and other crystals with few anions or none in our tests, it missed measured formation enthalpies by 0.05 eV per atom and volumes by 1.5% on average. Its competing phases and elements may have used any of our builds. Put on one zero, their energies agreed within 0.13 meV per atom in nine of ten, but about one magnetic run in fifty ended in another state."}, "notes": ["A learned potential took the relaxation's first steps, and DFT finished it. No distortion of lower symmetry was looked for, except any that an order of spins or orbitals brings, so the crystal may be unstable against one.", "The hull is built from a list of measured and predicted phases of these elements, in the same method. Most of those were relaxed by a learned potential and then loosely by DFT, which in a few left the potential's cell as it was.", "In our tests the cohesive energies of 22 transition metals missed by 0.4 eV per atom on average, and a compound carries its elements' errors in proportion.", "The states at the Fermi level are averaged over about 0.1 eV.", "A label such as Cu1 counts that element's sites, in the structure's order.", "The formation energy is relative to hcp Y (ferromagnetic in r²SCAN, unlike the real metal; the moments lower that metal by about 40 meV per Y atom), fcc Cu and hcp Zn.", "Our list of phases has no other structure of this formula, so none was compared."], "structure": {"cell": {"a": 4.79, "b": 11.848, "c": 6.428, "beta": 111.43}, "sites": [["Y", "2a", 0, 0, 0], ["Cu", "2c", 0, 0, 0.5], ["Cu", "4e", 0.25, 0.25, 0], ["Cu", "8j", 0.1108, 0.3879, 0.2223], ["Cu", "8j", 0.1691, 0.1794, 0.3534], ["Zn", "2d", 0, 0.5, 0.5]], "relaxed_in": "r²SCAN", "before_relaxation": {"source": "a calculated one from the Alexandria database", "space_group": "C2/m", "cell": {"a": 4.856, "b": 11.976, "c": 6.519, "beta": 111.62}, "sites": [["Y", "2a", 0, 0, 0], ["Cu", "2c", 0, 0, 0.5], ["Cu", "4e", 0.25, 0.25, 0], ["Cu", "8j", 0.1108, 0.3885, 0.2211], ["Cu", "8j", 0.1698, 0.179, 0.3524], ["Zn", "2d", 0, 0.5, 0.5]]}}, "values": {"formation_energy_eV_per_atom": -0.095, "energy_above_hull_meV_per_atom": 18, "cohesive_energy_eV_per_atom": 3.82, "band_gap_eV": 0.0, "states_at_fermi_level_per_eV_per_atom": 0.32, "unenhanced_sommerfeld_coefficient_mJ_per_K2_per_mol_of_atoms": 0.77, "density_g_per_cm3": 8.35, "volume_Å3_per_atom": 13.06, "magnetic_order": "none", "dimensions_of_bonding": 3, "is_polar": false, "nearest_neighbours_Å": {"Cu–Cu": 2.39, "Cu–Zn": 2.39, "Y–Cu": 3.0}, "neighbours": {"Y": "18 Cu at 3.00 to 3.21 Å and 2 Zn at 3.23 Å", "Cu1": "2 Zn at 2.39 Å, 8 Cu (4 at 2.45 and 4 at 2.57 Å) and 2 Y at 3.21 Å [icosahedron]", "Cu2": "10 Cu at 2.39 to 2.58 Å and 2 Y at 3.19 Å [icosahedron]", "Cu3": "9 Cu at 2.42 to 2.67 Å, 1 Zn at 2.43 Å and 2 Y at 3.04 and 3.05 Å [distorted icosahedron]", "Cu4": "12 Cu at 2.43 to 3.04 Å, 1 Zn at 2.61 Å and 1 Y at 3.00 Å", "Zn": "10 Cu (2 at 2.39, 4 at 2.43 and 4 at 2.61 Å) and 2 Y at 3.23 Å [icosahedron]"}, "lowest_mixture_of_other_formulas": [{"formula": "Cu", "share_of_atoms": 0.538}, {"formula": "Y2Cu7Zn3", "space_group": "P2/m", "share_of_atoms": 0.308, "formation_energy_eV_per_atom": -0.27, "structure_is_by_analogy": true}, {"formula": "YCu5", "space_group": "P6/mmm", "share_of_atoms": 0.154, "formation_energy_eV_per_atom": -0.194, "structure_is_from": "the Materials Project"}], "energy_above_that_mixture_meV_per_atom": 18}, "notes_on_the_results": {"notes": ["The relaxed crystal is itself among the listed phases, one from Alexandria.", "No lower state came from starting with parallel spins."]}, "run_times": {"relaxation_and_ground_state": ["The learned potential PET-MAD, first guess at the structure, which DFT may not use (13 atoms): 16 s on 4 vCPUs (Intel Xeon).", "r²SCAN single point, 2 runs (13 atoms): 16 s (48 k-points, spin-polarised) and 21 s (240 k-points, light settings) on 4 vCPUs (AMD EPYC).", "r²SCAN single point, 3 runs (13 atoms): from 10 s (240 k-points, spin-polarised, light settings) to 19 s (640 k-points) on 16 vCPUs (AMD EPYC), summing to 44 s.", "r²SCAN relaxation, 2 runs (13 atoms): 16 s (240 k-points, 6 steps) and 25 s (640 k-points, 4 steps) on 16 vCPUs (AMD EPYC).", "r²SCAN single point with band energies (13 atoms, 324 k-points, bands at 410 k-points): 26 s on 16 vCPUs (AMD EPYC).", "Together these used 33 vCPU-minutes."]}}